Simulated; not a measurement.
{"formula": "Ti3MoCo2", "space_group": "P4/mmm", "property": "magnetic moments under pressure", "method": {"name": "r²SCAN, from cells of slightly less and more volume with the shape and atoms relaxed, at 0 K", "program": "dft", "known_error": "In our tests of r²SCAN on three strongly magnetic metals, the net moment's fall with pressure was within 12% of the measured one in two of them, but three times too small in YFe₂, and in 29 crystals whose d ln m/d ln V was 1 or more, another meta-GGA found no magnetic order in half, and typically differed by a factor of two in the rest."}, "notes": ["The remaining notes are on the crystal's structure and ground state.", "r²SCAN puts the magnetic metals Cr, Fe and Co too low in energy beside many of their compounds, so one that has been made can seem unstable, most of all where that element is among its competing phases.", "r²SCAN can give a metal moments that are too large, or that the real one lacks, and can choose the wrong order."], "structure": {"cell": {"a": 3.062, "c": 9.047}, "sites": [["Ti", "1a", 0, 0, 0], ["Ti", "2g", 0, 0, 0.3275], ["Mo", "1d", 0.5, 0.5, 0.5], ["Co", "2h", 0.5, 0.5, 0.1575]], "relaxed_in": "r²SCAN", "starting_structure": "a calculated one from the Alexandria database"}, "values": {"log_moment_slope_with_log_volume": 2.38, "hydrostatic_bulk_modulus_GPa": 161}, "ground_state": {"method": "r²SCAN", "program": "dft", "energy_above_hull_meV_per_atom": 37, "magnetic_order": "antiferromagnetic"}, "notes_on_the_results": {"notes": ["With 2% less and more volume (steps of 0.02 in ln V), and the shape and atoms relaxed, in the same magnetic order, the pressure changes by +3.36 and −3.08 GPa, which is a bulk modulus of 161 GPa. Each 1% of volume changes a by 0.32% and c by 0.36%.", "The integral of the spin density's size, which is 0.67 μB per atom, changes by −4.70% when squeezed and by +4.80% when stretched, so d ln m/d ln V is 2.38."]}, "run_times": {"this_property": ["r²SCAN relaxation in a fixed cell, 5 runs (12 atoms, 512 k-points, spin-polarised): from 25 s (3 steps) to 71 s (4 steps) on 16 vCPUs, summing to 3.7 min."]}}